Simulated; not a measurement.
{"formula": "MgAu8Ge2", "space_group": "C2/m", "property": "optical response and colour of a metal", "method": {"name": "r²SCAN", "program": "dft", "known_error": "In our tests on 21 metals, its reflectance near 633 nm missed the measured one by 4 percentage points in the median, but by 19 to 28 in copper, TiN and AuAl₂, and in an earlier test by 38 in VN."}, "notes": ["The spectrum is that of independent particles, without local fields or spin–orbit coupling. The free electrons' damping isn't calculated, but taken as 0.1 eV. The transitions between bands are smeared by 0.1 eV, and their lifetimes, which would smooth peaks and dips, are left out.", "A reflectance is a flat surface's at normal incidence, and the colour is that of its mirror reflection in daylight. They and ε are means over polarisations. The film is free-standing and has that mean ε, and the sunlight is AM1.5G. The sphere is far smaller than the wavelength, and a value for a range is a mean over photon energy.", "r²SCAN puts the filled d bands of Au too high, so any transitions from them begin too low, in a true metal by some tenths of an eV.", "The lowest plasmon is taken as the first energy at which ε₁ rises through zero with an ε₂ under 2, or under 5 if that zero is sharp."], "caution": "The crystal's structure or ground state is in some doubt; see the notes after the results.", "values": {"unscreened_plasma_energy_of_free_electrons_eV": 5.15, "least_unscreened_plasma_energy_over_polarisations_eV": 4.68, "polarisation_of_plasmon_and_onset": "in the direction in which the crystal conducts best", "lowest_plasmon_eV": null, "interband_onset_eV": null, "reflectance_percent": {"450 nm": 66, "550 nm": 72, "633 nm": 75, "650 nm": 75}, "permittivity_at_633_nm": {"ε1": -19, "ε2": 20}, "interband_ε2": {"0.5 eV": 123, "0.75 eV": 88, "1 eV": 66, "1.25 eV": 46, "1.5 eV": 33, "2 eV": 18, "3 eV": 8.8, "5 eV": 4.9}, "plasmonic_quality_−ε1/ε2_at_633_nm": 0.99, "colour_CIELAB": {"L*": 88, "a*": 0, "b*": 5, "C*": 5}, "sunlight_absorbed_by_an_opaque_piece_percent": 25, "daylight_through_a_10_nm_film_percent": 23, "width_of_hyperbolic_range_eV": 0.0, "absorption_of_a_small_sphere_in_water_um2_per_um3": {"400 to 700 nm": 16, "700 to 1350 nm": 2.6}, "mean_interband_ε2_from_800_to_2500_nm": 68}, "structure": {"cell": {"a": 15.734, "b": 3.72, "c": 7.175, "beta": 106}, "sites": [["Mg", "2a", 0, 0, 0], ["Au", "4i", 0.1245, 0, 0.3918], ["Au", "4i", 0.1568, 0, 0.8241], ["Au", "4i", 0.3582, 0, 0.8994], ["Au", "4i", 0.4868, 0, 0.2925], ["Ge", "4i", 0.2863, 0, 0.3561]], "relaxed_in": "r²SCAN", "starting_structure": "a calculated one from the Alexandria database"}, "ground_state": {"method": "r²SCAN", "program": "dft", "energy_above_hull_meV_per_atom": 93, "magnetic_order": "none"}, "notes_on_the_results": {"notes": ["The free electrons' plasma energy is 5.15 eV (5.7 along b, 5.0 at 48° from a and 4.7 at 32° from c). The plasmon is given for light polarised in the direction in which the crystal conducts best. That polarisation's ε₁ first rises through zero at 9.66 eV, but with an ε₂ of 2.1 that is too damped to count as a plasmon. With such a loss a zero counts only if its width is under a fifth of its energy, and this one's width is 8.90 eV. That polarisation has no plasmon up to 21 eV.", "For light polarised in the direction in which the crystal conducts best, the ε₂ of the transitions between bands is already over 1 at 0.3 eV, the lowest energy that is looked at, so no onset is given.", "At 633 nm, depending on the polarisation, the reflectance runs from 71 to 80%, a contrast of 9 points.", "The absorption of a small sphere of it in water has no strong, clear peak between 0.5 and 5 eV, but rises to 97 μm² per μm³ by 5 eV. The sphere's plasmon needs ε₁ near −3.5 and a small ε₂.", "The remaining notes are on the crystal's structure and ground state.", "The crystal's relaxation moved far from the starting structure."]}, "run_times": {"this_property": ["r²SCAN single point with independent-particle optics (11 atoms, 288 k-points, 157 bands, k·p interpolation between the k-points): 48 s on 16 vCPUs (AMD EPYC)."]}}